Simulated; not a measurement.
{"reaction": "SiH3(SH) → SiH2 + H2S", "what": "Reductive elimination of H–SH from (sulfanyl)silane, in the gas", "ligands": {"SH": "sulfanyl"}, "about": "Each species is calculated as one uncharged molecule in vacuum, in its lowest form found, whatever its form in a real solid, liquid or vapour. Molecules are chosen to fill series, and some have never been made.", "series": ["Reductive elimination of H–SH from MH3(SH), in the gas", "Reductive elimination of H–X from SiH3X, in the gas"], "method": {"program": "The DFT code, in Gaussian basis sets, with all electrons and scalar relativity (X2C).", "structures": "Shapes, conformers and spins were searched with the learned potential OrbMol-v2. The lowest few of each spin were then relaxed in PBE0-D3(BJ), which also gave the harmonic vibrations. That used x2c-TZVPPall on C and H, and the energies' basis on other atoms.", "energies": "Single points on those structures, each with a search for lower electronic states, in x2c-TZVPPall (quadruple zeta from K on) with added diffuse functions, and with no counterpoise correction. Open shells are unrestricted, and so is a singlet where that lowers it. Each species has the spin that is lowest in ωB97M-V, which is the main method. ωB97M(2) is a double hybrid.", "CCSD(T)": "On restricted Hartree–Fock orbitals, in x2c-TZVPPall, plus MP2's change on going to x2c-QZVPPall with added diffuse functions. Hf to Hg instead have cc-pwCVTZ-PP and cc-pwCVQZ-PP, with core potentials. The valence is correlated, with any shells just under it, and the rest is frozen. It isn't extrapolated to a complete basis.", "thermal_terms": "An ideal gas at 1 bar, of rigid rotors with PBE0-D3(BJ)'s unscaled harmonic vibrations. The entropy of modes under about 100 cm⁻¹ is damped by Grimme's formula. Only one conformer counts, so entropies and free energies of floppy molecules are rough. All the methods share these terms, and the spin–orbit shift.", "charges_and_bond_orders": "Intrinsic charges and spin populations come from the DFT code's own form of intrinsic atomic orbitals, and bond orders are Wiberg–Mayer indices in similar orbitals.", "spin_orbit_coupling": "Only degenerate radicals' first-order lowering is counted, from their PBE0 orbitals, or for a free atom from the DFT code's built-in PBE atom."}, "check_against_measurements": "This reaction counts as unchecked, as the check had too few cases like it. On 16 measured enthalpies of reductive elimination (of H2, CH4, SiH4 or a halogen, mostly from groups 13 and 14), ωB97M-V is off by a mean of 11 kJ/mol (3.7%), and passes the marks that were set beforehand.", "check_of_the_search": "Of 139 random reactions that were searched again, with 2.5 times the effort and other random starts, 0 of 263 species and 2 of 32 saddles came out over 4 kJ/mol lower. The largest fall in a barrier was 41 kJ/mol (13%). The reaction enthalpies moved by a mean of 0.1 kJ/mol (0.04%). That leaves out 1 whose repeat hadn't ended.", "products_less_reactants": {"enthalpy_at_298_K_kJ_per_mol": {"ωB97M-V": 270.7, "PBE0-D3(BJ)": 289.3, "r²SCAN-D4": 296.3, "ωB97M(2)": 275.3, "CCSD(T)": 272.1}, "agreement": "The 5 values agree on its sign. They span 26 kJ/mol, or 9% of ωB97M-V's.", "its_parts_kJ_per_mol": {"ωB97M-V electronic energy": 282.9, "spin–orbit shift": 0.0, "PBE0-D3(BJ) zero-point energy": -18.7, "heating to 298 K": 6.5}, "PBE0-D3(BJ)_entropy_at_298_K_J_per_mol_K": 140, "ωB97M-V_Gibbs_energy_at_1_bar_kJ_per_mol": {"298 K": 229, "500 K": 200, "700 K": 173}, "D3(BJ)_dispersion's_part_of_PBE0's_value_kJ_per_mol": 5.4}, "barrier": {"path": "One step, in the reactant's spin, in which a hydrogen moves from the centre to the ligand, which leaves. No other mechanism was searched, and one may be faster.", "search": "It's the lowest found in 16 tries with the learned potential OrbMol-v2, refined in PBE0-D3(BJ). It was followed downhill to both sides in PBE0-D3(BJ) too.", "check_against_measurements": "This reaction counts as unchecked, as the check had too few cases like it. A check on 9 measured activation energies (of β-hydride elimination from alkyls of B, Al and Ga, and of the decay of SiH4, Si2H6 and GeH4) missed its marks, as only 5 gave a saddle in PBE0. With ωB97M-V added for such saddles, 9 of the same cases give one, and ωB97M-V is off by a mean of 10 kJ/mol (6.3%), and most on Si2H6, whose saddle lies under its products. Its changes between like molecules are 83% off, and too few are clear for a verdict.", "notes": ["In enthalpy the saddle lies below the separate products, so parting those takes more than this barrier."], "from_the_separate_reactants_to_the_saddle_without_tunnelling": {"enthalpy_at_298_K_kJ_per_mol": {"ωB97M-V": 263.2, "PBE0-D3(BJ)": 248.3, "r²SCAN-D4": 245.1, "ωB97M(2)": 269.5, "CCSD(T)": 263.9}, "agreement": "The 5 values agree on its sign. They span 24 kJ/mol, or 9% of ωB97M-V's.", "its_parts_kJ_per_mol": {"ωB97M-V electronic energy": 274.3, "spin–orbit shift": 0.0, "PBE0-D3(BJ) zero-point energy": -11.4, "heating to 298 K": 0.3}, "PBE0-D3(BJ)_entropy_at_298_K_J_per_mol_K": 9, "ωB97M-V_Gibbs_energy_at_1_bar_kJ_per_mol": {"298 K": 260, "500 K": 259, "700 K": 257}, "D3(BJ)_dispersion's_part_of_PBE0's_value_kJ_per_mol": -0.4}, "saddle_in_PBE0-D3(BJ)": {"imaginary_wavenumber_cm⁻¹": 704, "breaking": [{"bond": "Si–H", "length_Å": 1.707, "order": 0.47}, {"bond": "Si–S", "length_Å": 2.498, "order": 0.76}], "forming": [{"bond": "S–H", "length_Å": 1.548, "order": 0.5}], "moving_hydrogen's_intrinsic_charge_e": 0.09, "centre's_intrinsic_charge_e": 0.16, "atoms_Å": "Si 0.000 0.000 0.000; H -1.528 0.392 -0.651; H 0.120 -0.996 1.117; H 0.778 -0.645 -1.109; S -2.065 -1.026 -0.959; H -2.783 -0.903 0.169"}}, "rates": {"method": "Transition-state theory for this one path, with no tunnelling or recrossing. It's capped where the step or its reverse would outrun the collisions of hard spheres 5 Å across. It's the forward rate alone, in the high-pressure limit, so a small molecule at a reactor's pressure can be far slower, and a surface far faster. The rates aren't checked against measurements, and an error of 10 kJ/mol changes one 8-fold at 300 °C. The methods share their entropies, whose error can be tenfold too, and isn't in the spread.", "200 °C": {"log10_of_the_rate_per_s": {"ωB97M-V": -15.6, "PBE0-D3(BJ)": -14.6, "r²SCAN-D4": -15.4, "ωB97M(2)": -16.3, "CCSD(T)": -15.7}, "spread_across_methods_in_powers_of_ten": 1.7, "in_ωB97M-V": {"set_by": "the saddle", "ΔH_kJ_per_mol": 263, "log10_of_the_prefactor_of_exp(−ΔH/RT)_per_s": 13.4}}, "300 °C": {"log10_of_the_rate_per_s": {"ωB97M-V": -10.4, "PBE0-D3(BJ)": -9.1, "r²SCAN-D4": -9.7, "ωB97M(2)": -11.0, "CCSD(T)": -10.5}, "spread_across_methods_in_powers_of_ten": 1.9, "in_ωB97M-V": {"set_by": "the saddle", "ΔH_kJ_per_mol": 263, "log10_of_the_prefactor_of_exp(−ΔH/RT)_per_s": 13.5}}, "400 °C": {"log10_of_the_rate_per_s": {"ωB97M-V": -6.8, "PBE0-D3(BJ)": -5.7, "r²SCAN-D4": -5.8, "ωB97M(2)": -7.3, "CCSD(T)": -6.9}, "spread_across_methods_in_powers_of_ten": 1.6, "in_ωB97M-V": {"set_by": "the saddle", "ΔH_kJ_per_mol": 262, "log10_of_the_prefactor_of_exp(−ΔH/RT)_per_s": 13.5}}}, "species": [{"species": "SiH3(SH)", "name": "(sulfanyl)silane", "formula": "H4SSi", "spin": "singlet", "starts_relaxed": {"by the learned potential": 24, "by DFT, until clearly higher": 3}, "in_PBE0-D3(BJ)": {"bonds_to_the_centre": [{"ligand": "H", "count": 3, "distances_Å": {"Si–H": 1.481}, "bond_order": 0.96, "relaxed_force_constant_N_per_m": 289, "ligand's_intrinsic_charge_e": -0.11}, {"ligand": "SH", "count": 1, "distances_Å": {"Si–S": 2.139}, "bond_order": 1.0, "relaxed_force_constant_N_per_m": 243, "ligand's_intrinsic_charge_e": -0.22}], "angles_degrees": {"H–Si–H": [109, 110], "H–Si–S": [105, 112]}, "centre's_charge_e": {"intrinsic": 0.58, "Bader": 2.69}, "dipole_moment_D": 1.0, "highest_filled_level_eV": -7.53, "orbital_gap_eV": 7.09, "zero_point_energy_kJ_per_mol": 89.0, "entropy_at_298_K_J_per_mol_K": 273, "strongest_harmonic_infrared_bands_[cm⁻¹,km/mol]": [[921, 239], [930, 45], [958, 66], [2225, 173], [2246, 80]], "atoms_Å": "Si 0.000 0.000 0.000; H -0.327 1.281 -0.668; H 0.162 0.217 1.459; H 1.264 -0.550 -0.549; S -1.661 -1.279 -0.423; H -1.165 -2.329 0.250"}}, {"species": "SiH2", "name": "silylene", "formula": "H2Si", "spin": "singlet", "spins_tried": ["singlet", "triplet"], "starts_relaxed": {"by the learned potential": 14, "by DFT, until clearly higher": 6}, "in_PBE0-D3(BJ)": {"bonds_to_the_centre": [{"ligand": "H", "count": 2, "distances_Å": {"Si–H": 1.525}, "bond_order": 0.98, "relaxed_force_constant_N_per_m": 239, "ligand's_intrinsic_charge_e": -0.12}], "angles_degrees": {"H–Si–H": [91]}, "centre's_charge_e": {"intrinsic": 0.23, "Bader": 1.36}, "dipole_moment_D": 0.16, "highest_filled_level_eV": -6.89, "orbital_gap_eV": 3.77, "zero_point_energy_kJ_per_mol": 30.5, "entropy_at_298_K_J_per_mol_K": 208, "strongest_harmonic_infrared_bands_[cm⁻¹,km/mol]": [[1009, 74], [2042, 479]], "atoms_Å": "Si 0.000 0.000 0.000; H -1.239 -0.856 0.246; H 0.580 -1.053 -0.939"}}, {"species": "H2S", "name": "hydrogen sulfide", "formula": "H2S", "smiles": "S", "spin": "singlet"}], "run_times": ["search over shapes, conformers and spins, with the learned potential OrbMol-v2, 3 runs (3 to 6 atoms): 11 to 17 s each on 4 vCPUs (AMD EPYC).", "PBE0-D3(BJ) relaxations and vibrations, in the DFT code, 3 runs (3 to 6 atoms): 8 to 33 s each on 4 vCPUs (AMD EPYC, Intel Xeon).", "single points in four functionals, with PBE0's charges and bond orders, in the DFT code, 4 runs (3 to 6 atoms): 10 to 29 s each on 4 vCPUs (AMD EPYC).", "CCSD(T) in a triple-zeta basis, and MP2 in a quadruple-zeta one, in the DFT code, 4 runs (3 to 6 atoms): 5 to 13 s each on 4 vCPUs (AMD EPYC).", "search for the saddle point, with the learned potential OrbMol-v2 (6 atoms): 65 s on 4 vCPUs (AMD EPYC).", "PBE0-D3(BJ) saddle search and vibrations, in the DFT code (6 atoms): 53 s on 4 vCPUs (AMD EPYC)."]}